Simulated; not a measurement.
{"formula": "Al2SiS", "space_group": "I-42d", "property": "infrared spectrum", "method": {"name": "r²SCAN, from the harmonic vibrations at Γ and the Born charges", "program": "dft", "known_error": "In our tests of r²SCAN on 200 measured infrared and Raman lines of 41 crystals, half of the frequencies were within 1.6% and nine in ten within 7%, soft ones worst, but no intensity was compared with a measurement."}, "notes": ["By symmetry, the optical modes are A1 + 3B1, seen in Raman spectra alone; 3B2 + 6E, seen in both Raman and infrared spectra; and 2A2, seen in neither.", "Only a few kinds of bond are examined in naming a mode's motion, so it may also stretch others.", "The lines are at their harmonic, transverse frequencies. Stability away from Γ wasn't calculated. Intensities are areas, averaged over directions and for a mole of the formula as it's written. A relative one has the largest as 100, and is null where symmetry forbids the line. Brackets give the direction of the field that is absorbed. Only the main shares of the kinetic energy are given.", "The remaining notes are on the crystal's structure and ground state.", "The gap in r²SCAN is typically 20 to 30% too narrow, by our tests."], "caution": "Some of these results are doubtful; see the notes after them.", "values": {"infrared_active_lines": 9, "strongest_line_cm-1": 409, "its_intensity_km_per_mol": 431, "total_intensity_km_per_mol": 2021, "highest_polar_longitudinal_frequency_cm-1": 501, "lines": [{"frequency_cm-1": 129, "symmetry": "E (⊥ c)", "relative_intensity": 0, "raman_active": true, "kinetic_energy": "Al 58%, Si 24%, S 17%"}, {"frequency_cm-1": 157, "symmetry": "E (⊥ c)", "relative_intensity": 2, "raman_active": true, "kinetic_energy": "Al 68%, Si 22%"}, {"frequency_cm-1": 179, "symmetry": "B1", "relative_intensity": null, "raman_active": true, "kinetic_energy": "Al 57%, Si 26%, S 17%"}, {"frequency_cm-1": 184, "symmetry": "B2 (∥ c)", "relative_intensity": 0, "raman_active": true, "kinetic_energy": "Al 56%, Si 27%, S 17%"}, {"frequency_cm-1": 273, "symmetry": "B1", "relative_intensity": null, "raman_active": true, "kinetic_energy": "S 83%", "motion": "stretches Al–S"}, {"frequency_cm-1": 275, "symmetry": "E (⊥ c)", "relative_intensity": 28, "raman_active": true, "kinetic_energy": "S 77%, Si 15%", "motion": "stretches Al–S"}, {"frequency_cm-1": 295, "symmetry": "B2 (∥ c)", "relative_intensity": 83, "raman_active": true, "kinetic_energy": "S 55%, Al 44%", "motion": "stretches Al–S"}, {"frequency_cm-1": 312, "symmetry": "E (⊥ c)", "relative_intensity": 98, "raman_active": true, "kinetic_energy": "S 65%, Al 31%", "motion": "stretches Al–S"}, {"frequency_cm-1": 323, "symmetry": "A2", "relative_intensity": null, "raman_active": false, "kinetic_energy": "Al 100%", "motion": "stretches Al–S"}, {"frequency_cm-1": 325, "symmetry": "A1", "relative_intensity": null, "raman_active": true, "kinetic_energy": "Al 100%"}, {"frequency_cm-1": 397, "symmetry": "A2", "relative_intensity": null, "raman_active": false, "kinetic_energy": "Al 100%", "motion": "stretches Al–Si"}, {"frequency_cm-1": 409, "symmetry": "E (⊥ c)", "relative_intensity": 100, "raman_active": true, "kinetic_energy": "Si 58%, Al 39%", "motion": "stretches Al–Si"}, {"frequency_cm-1": 411, "symmetry": "B1", "relative_intensity": null, "raman_active": true, "kinetic_energy": "Si 69%, Al 31%", "motion": "stretches Al–Si"}, {"frequency_cm-1": 467, "symmetry": "E (⊥ c)", "relative_intensity": 83, "raman_active": true, "kinetic_energy": "Si 52%, Al 48%", "motion": "stretches Al–Si"}, {"frequency_cm-1": 477, "symmetry": "B2 (∥ c)", "relative_intensity": 74, "raman_active": true, "kinetic_energy": "Al 52%, Si 47%", "motion": "stretches Al–Si"}]}, "structure": {"cell": {"a": 5.545, "c": 11.265}, "sites": [["Al", "8d", 0.2469, 0.25, 0.125], ["Si", "4a", 0, 0, 0], ["S", "4b", 0, 0, 0.5]], "relaxed_in": "r²SCAN", "starting_structure": "a calculated one from the Alexandria database"}, "ground_state": {"method": "r²SCAN", "program": "dft", "energy_above_hull_meV_per_atom": 77, "magnetic_order": "none"}, "notes_on_the_results": {"notes": ["The second strongest line, at 312 cm⁻¹, is 98% as strong as the strongest, so a small error could make them change places.", "The Born charges, as means over directions and each element's atoms, are 2.20 for Al, −1.65 for Si and −2.74 for S."]}, "run_times": {"this_property": ["r²SCAN DFPT Γ-point phonons, permittivity and Born charges with their ground state (8 atoms, 5×5×5 k-mesh, further k-points of its own for the field's response): 18 s on 16 vCPUs (AMD EPYC)."]}}